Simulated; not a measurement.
{"formula": "Li4Y3BiSe8", "space_group": "R-3m", "property": "refractive index and optical absorption", "method": {"name": "r²SCAN by independent particles, moved to HSE06's gap, without excitons, local fields, phonons or spin–orbit coupling", "program": "dft", "known_error": "In our tests on 54 crystals with direct gaps over 1.2 eV, it missed the refractive index measured below the gap by 3% on average, while Abbe numbers were about a quarter too high, and absorption near the edge was often only half the measured."}, "notes": ["If p, d or f levels of Bi form a band edge, spin–orbit coupling mixes them, which can brighten a weak or forbidden transition, though not one that parity forbids, and can shrink the spread between polarisations.", "The onsets share the error of HSE06's gap. In our tests on 56 compounds of Tl, Pb or Bi, HSE06 without spin–orbit coupling missed the measured gap by 0.5 eV on average, and was usually too wide.", "The remaining notes are on the crystal's structure and ground state.", "Without spin–orbit coupling, the gap in r²SCAN of a compound of Pb, Bi or Po can be far wider than the real one, as it is in PbTe and Bi₂Te₃.", "With spin–orbit coupling a gap in r²SCAN is usually too narrow, so it needn't be nearer the real one than the gap without."], "caution": "Some of these results are doubtful; see the notes after them.", "structure": {"cell": {"a": 8.167, "c": 19.551}, "sites": [["Li", "3a", 0, 0, 0], ["Li", "9e", 0.5, 0, 0], ["Y", "9d", 0.5, 0, 0.5], ["Bi", "3b", 0, 0, 0.5], ["Se", "6c", 0, 0, 0.25], ["Se", "18h", 0.1641, 0.8359, 0.0817]], "relaxed_in": "r²SCAN", "starting_structure": "a calculated one from the Alexandria database"}, "values": {"refractive_index_at_long_wavelengths": 2.63, "electronic_permittivity": 6.92, "refractive_index_at_589_nm": 2.86, "refractive_index_at_589_nm_by_polarisation": {"across c": 2.91, "along c": 2.75}, "birefringence_at_long_wavelengths": 0.11, "birefringence_at_589_nm": 0.153, "abbe_number": 8.9, "onset_of_direct_absorption_at_1_per_μm_eV": 3.01, "onset_above_band_gap_eV": 0.4, "onset_of_direct_absorption_at_10_per_μm_eV": 3.48, "direct_absorption_at_589_nm_per_μm": 0, "efficiency_of_an_ideal_solar_cell_0.5_μm_thick_by_direct_absorption_percent": 3.9}, "ground_state": {"method": "r²SCAN", "program": "dft", "energy_above_hull_meV_per_atom": 4, "magnetic_order": "none"}, "notes_on_the_results": {"notes": ["Every transition is moved up by 0.43 eV, which makes the least direct gap 2.79 eV, as in HSE06. The band gap in HSE06 is 2.61 eV, and without phonons nothing is absorbed between the two. The calculated cell is nearly 4 copies of a smaller one, whose bands it folds together, so the least direct gap here may be an indirect gap of that smaller cell.", "The transition across r²SCAN's least direct gap, at Γ in this cell's folded zone, is weak: its Kane energy 2|p|²/m is 0.06 eV, as a mean over polarisations (0.09 across c and 0.00 along c). That is summed over the 2 transitions within about 0.03 eV of the lowest. The first transition at that point whose mean Kane energy is 1 eV or more lies 0.17 eV higher.", "Some polarisation reaches 1 per μm at 2.99 eV, and at 3.11 eV all of them do, a spread of 0.11 eV. By axis, it is first reached at 2.99 eV across c and 3.11 eV along c.", "Up to 10 eV, the mean ε₂, smoothed by 0.1 eV, has peaks of 15 at 4.2 eV and 9.1 at 6.3 eV.", "Sunlight (AM1.5G) offers 4.9 mA/cm² above the band gap of 2.61 eV, of which a film 500 nm thick on a mirror, with no reflection at its front, absorbs 1.9 by direct transitions. With only the radiative loss of a perfect absorber with that gap, a film's efficiency would be 3.9%.", "Spin–orbit coupling, which is left out, narrows the band gap by 0.48 eV, and may move the onsets by as much. A solar cell's efficiency could be far from this one."]}, "run_times": {"this_property": ["HSE06 single point with band energies (16 atoms, 3×3×3 k-mesh, bands at 3 k-points): 29 s on 16 vCPUs (Intel Xeon).", "r²SCAN single point with independent-particle optics (16 atoms, 4×4×4 k-mesh, 179 bands, k·p interpolation between the k-points): 1.9 min on 4 vCPUs (Intel Xeon).", "r²SCAN single point with independent-particle optics (16 atoms, 4×4×4 k-mesh, 1 k-point for the optics, 43 empty bands): 48 s on 4 vCPUs (Intel Xeon).", "Together these used 19 vCPU-minutes."]}}